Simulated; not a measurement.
{"formula": "TmNiB4", "space_group": "Pbam", "property": "surface energy and work function", "of": {"face": "(0 1 0)", "termination": "2 B, with Tm at 0.43 Å beneath it as cut"}, "method": {"name": "r²SCAN on a slab", "program": "our DFT code", "known_error": "In our r²SCAN tests, work functions were 0.2 eV too low on average and up to 0.7 (37 faces of 16 crystals), and five elements' mean surface energies within 21% of measurement; compounds' are untested."}, "notes": ["The slab has no spin, so any moment that Ni would take up at the face is left out.", "The surface stress is rough: in our test on one face of a metal, it went from 0.8 to 1.9 N/m with the mesh and the thickness.", "The cut breaks 40.6 Tm–B (2.61 to 2.68 Å), 10.2 B–B (1.80 Å) and 10.2 Tm–Ni (2.97 Å) bonds per nm², for the two new faces together.", "The slab is bare and stoichiometric. A learned potential (PET-OMat) chose its cut and starting positions, from which r²SCAN relaxed it. A reconstruction may have been missed, and no other thickness was tried.", "The remaining notes are on the crystal's structure and ground state.", "A real form can lie above another if it is made at high pressure or temperature. DFT can also misrank two forms, as r²SCAN puts rutile above anatase, and hcp Co above bcc.", "Tm is calculated as trivalent, with its 4f electrons held in the core, so their moment and levels are left out. Its PAW file is pslibrary's, regenerated with an added f projector that was set by agreement with VASP."], "structure": {"cell": {"a": 5.855, "b": 11.356, "c": 3.364}, "sites": [["Tm", "4g", 0.1271, 0.1502, 0], ["Ni", "4g", 0.1336, 0.4117, 0], ["B", "4h", 0.0217, 0.6914, 0.5], ["B", "4h", 0.1136, 0.5473, 0.5], ["B", "4h", 0.1373, 0.967, 0.5], ["B", "4h", 0.2148, 0.8148, 0.5]], "relaxed_in": "r²SCAN", "starting_structure": "a calculated one from the Materials Project", "slab": {"atoms": 24, "thickness_A": 11.4, "surface_cell": {"a": 3.36, "b": 5.85, "gamma": 90.0}}}, "values": {"surface_energy_J_per_m2": 2.92, "work_function_eV": 4.85, "tensile_surface_stress_averaged_over_directions_N_per_m": 2.4, "outer_atoms_move_out_from_slab_middle_A": {"B": -0.06}}, "ground_state": {"method": "r²SCAN", "program": "our DFT code", "energy_above_hull_meV_per_atom": 24, "magnetic_order_without_4f_moments": "none"}, "notes_on_the_results": {"notes": ["The remaining notes are on the crystal's structure and ground state.", "The crystal lies 24 meV per atom above another structure of this formula, one built by analogy with a form of ErNiB₄, in space group I4/mmm."]}, "run_times": {"this_property": ["The learned potential PET-OMat, first guess at the structure, which DFT may not use (24 atoms): 12 s on 4 vCPUs (AMD EPYC).", "The learned potential PET-OMat, screening and relaxations of candidate slabs, 4 runs: from 48 s (at most 112 atoms, 1 face) to 3.5 min (at most 112 atoms, 12 faces) on 16 vCPUs, summing to 7.9 min.", "Our DFT code, r²SCAN relaxation in a fixed cell, 4 runs (cell with vacuum): from 32 s (24 atoms, 77 k-points, 7 steps) to 3.8 min (120 atoms, 20 k-points, 7 steps) on 16 vCPUs (AMD EPYC), summing to 6.1 min.", "Our DFT code, r²SCAN single point, 7 runs: from 24 s (24 atoms, 1,020 k-points) to 2.5 min (120 atoms, 35 k-points, cell with vacuum) on 16 vCPUs (AMD EPYC), summing to 6.4 min.", "Together these used 5.5 vCPU-hours.", "These runs were for 4 cuts of its faces together."]}}